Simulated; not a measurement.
{"formula": "CaAlF5", "space_group": "P2_1/c", "property": "spin–orbit splittings at the band edges", "method": {"name": "r²SCAN with spin–orbit coupling", "program": "dft", "known_error": "In our tests on 11 semiconductors with no atom heavier than tellurium, r²SCAN's split-off energies were typically 5% under the measured ones (in Carrier and Wei, arXiv:cond-mat/0403409), while its gaps are usually too narrow, and its spin splittings have had only one test against measurement (Sakano et al., arXiv:1205.3005)."}, "notes": ["The bands, and so the gap, were made self-consistent with spin–orbit coupling, with no atom moved.", "The crystal has an inversion, which with time reversal keeps every level twofold, so no band's spins are split.", "The remaining notes are on the crystal's structure and ground state.", "The gap of a halide in r²SCAN is typically 25 to 35% too narrow, by our tests."], "values": {"r²SCAN_gap_without_the_coupling_eV": 8.22, "r²SCAN_gap_with_the_coupling_eV": 8.22, "valence_top_at": "Γ", "conduction_bottom_at": "Γ", "valence_spin_splitting_meV": 0, "valence_spin_splitting_coefficient_α_eV_Å": 0, "conduction_spin_splitting_meV": 0, "conduction_spin_splitting_coefficient_α_eV_Å": 0}, "structure": {"cell": {"a": 5.334, "b": 9.83, "c": 7.305, "beta": 109.8}, "sites": [["Ca", "4e", 0.0297, 0.0199, 0.2552], ["Al", "4e", 0.3952, 0.247, 0.5996], ["F", "4e", 0.1182, 0.1265, 0.5562], ["F", "4e", 0.1518, 0.1184, 0.0089], ["F", "4e", 0.3418, 0.6383, 0.3616], ["F", "4e", 0.3634, 0.212, 0.341], ["F", "4e", 0.3879, 0.6092, 0.8159]], "relaxed_in": "r²SCAN", "starting_structure": "a calculated one from the Materials Project"}, "ground_state": {"method": "r²SCAN", "program": "dft", "energy_above_hull_meV_per_atom": 7, "magnetic_order": "none"}, "notes_on_the_results": {"notes": ["Without the coupling, neither edge is a threefold level that lies clear of the other bands, so no split-off energy is given."]}, "run_times": {"this_property": ["r²SCAN+SOC single point with band energies (28 atoms, 36 k-points, with a search for the band edges over many further k-points): 20 s on 16 vCPUs (AMD EPYC)."]}}